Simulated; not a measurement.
{"formula": "Rb3KCe2Se6", "space_group": "C2/m", "property": "relaxed structure and formation energy", "method": {"name": "r²SCAN+rVV10", "program": "dft", "known_error": "On compounds with a large volume per atom in our tests, it missed measured formation enthalpies by 0.06 eV per atom and volumes by 1.7% on average. Its competing phases and elements may have used any of our builds. Put on one zero, their energies agreed within 0.13 meV per atom in nine of ten, but about one magnetic run in fifty ended in another state."}, "notes": ["A learned potential took the relaxation's first steps, and DFT finished it. No distortion of lower symmetry was looked for, except any that an order of spins or orbitals brings, so the crystal may be unstable against one.", "The hull is built from a list of measured and predicted phases of these elements, in the same method. Most of those were relaxed by a learned potential and then loosely by DFT, which in a few left the potential's cell as it was.", "A label such as Rb1 counts that element's sites, in the structure's order.", "The formation energy is relative to bcc Rb, bcc K, fcc Ce and trigonal Se.", "Our list of phases has no other structure of this formula, so none was compared.", "r²SCAN leaves the 4f electron of trivalent Ce at the Fermi level, which can make an insulator a metal. A partly filled 4f shell has several states in r²SCAN, and a calculation can end in one that is up to 0.1 eV per atom above the lowest."], "caution": "Some of these results are doubtful; see the notes after them.", "values": {"formation_energy_eV_per_atom": -1.701, "energy_above_hull_meV_per_atom": 22, "cohesive_energy_eV_per_atom": 4.06, "band_gap_eV": 0.85, "gap_is_direct": false, "least_direct_gap_eV": 0.87, "density_g_per_cm3": 4.41, "volume_Å3_per_atom": 32.95, "magnetic_order": "none", "dimensions_of_bonding": 3, "is_polar": false, "nearest_neighbours_Å": {"Ce–Se": 2.69, "K–Se": 3.21, "Rb–Se": 3.3}, "neighbours": {"Rb1": "6 Se (4 at 3.30 and 2 at 3.50 Å) [RbSe₆ octahedron, angles 74 to 106°]", "Rb2": "6 Se at 3.39 to 3.59 Å [RbSe₆ octahedron, angles 73 to 103°]", "K": "6 Se (4 at 3.21 and 2 at 3.34 Å) [KSe₆ octahedron, angles 77 to 103°]", "Ce": "6 Se at 2.69 to 2.96 Å [CeSe₆ octahedron, angles 82 to 98°]", "Se1": "2 Ce at 2.88 Å (98° apart), 1 K at 3.34 Å and 3 Rb (1 at 3.39 and 2 at 3.53 Å)", "Se2": "3 Ce (1 at 2.95 and 2 at 2.96 Å) and 3 Rb (1 at 3.50 and 2 at 3.59 Å)", "Se3": "1 Ce at 2.69 Å, 2 K at 3.21 Å and 3 Rb (2 at 3.30 and 1 at 3.50 Å)"}, "lowest_mixture_of_other_formulas": [{"formula": "RbCeSe2", "space_group": "R-3m", "share_of_atoms": 0.5, "formation_energy_eV_per_atom": -2.017, "structure_is_from": "the Materials Project"}, {"formula": "Rb2Se2", "space_group": "Pbam", "share_of_atoms": 0.25, "formation_energy_eV_per_atom": -1.117, "structure_is_by_analogy": true}, {"formula": "K2CeSe3", "space_group": "C2/m", "share_of_atoms": 0.25, "formation_energy_eV_per_atom": -1.741, "structure_is_from": "Alexandria"}], "energy_above_that_mixture_meV_per_atom": 22}, "structure": {"cell": {"a": 20.059, "b": 4.367, "c": 9.419, "beta": 106.6}, "sites": [["Rb", "2a", 0, 0, 0], ["Rb", "4i", 0.3455, 0, 0.6679], ["K", "2c", 0, 0, 0.5], ["Ce", "4i", 0.3329, 0, 0.1691], ["Se", "4i", 0.1729, 0, 0.635], ["Se", "4i", 0.1797, 0, 0.0496], ["Se", "4i", 0.4729, 0, 0.2401]], "relaxed_in": "r²SCAN+rVV10", "before_relaxation": {"source": "a calculated one from the Alexandria database", "space_group": "C2/m", "cell": {"a": 20.343, "b": 4.416, "c": 9.587, "beta": 106.57}, "sites": [["Rb", "2a", 0, 0, 0], ["Rb", "4i", 0.3445, 0, 0.6653], ["K", "2c", 0, 0, 0.5], ["Ce", "4i", 0.3326, 0, 0.1673], ["Se", "4i", 0.1733, 0, 0.6397], ["Se", "4i", 0.1805, 0, 0.0475], ["Se", "4i", 0.4722, 0, 0.2387]]}}, "notes_on_the_results": {"notes": ["Through its 6 Se, Ce shares edges with 4 Ce. That count leaves out Rb and K.", "No moments survive from a start with parallel spins.", "The band gap is indirect, from Γ to the zone-boundary point k = (0.5, 0.5, −0.5). The least direct gap lies at Γ. Here k is in the reciprocal axes of the conventional cell.", "At its size, the gap in r²SCAN+rVV10 is typically 20 to 40% too narrow, by our tests, and can be under half the real one.", "Its Ce comes out tetravalent, with no moment, which is doubtful in a compound without N, O, F or Cl: in our tests Ce was trivalent in all 30 such compounds that had a gap and a measured structure, though most of their formulas ask for that. So the real crystal, if it exists, may have moments on Ce, and then a narrower gap or none, whatever the method's usual error."]}, "run_times": {"relaxation_and_ground_state": ["The learned potential PET-MAD, first guess at the structure, which DFT may not use (12 atoms): 12 s on 4 vCPUs (AMD EPYC).", "r²SCAN+rVV10 single point (12 atoms, 24 k-points, spin-polarised): 32 s on 4 vCPUs (Intel Xeon).", "r²SCAN+rVV10 single point, 2 runs (12 atoms): 12 s (108 k-points) and 15 s (120 k-points) on 16 vCPUs (Intel Xeon).", "r²SCAN+rVV10 relaxation (12 atoms, 60 k-points, 6 steps): 11 s on 16 vCPUs (AMD EPYC).", "r²SCAN+rVV10 single point with band energies, 2 runs (12 atoms, 64 k-points): 18 s (bands at 13 k-points) and 26 s (bands at 87 k-points) on 16 vCPUs (Intel Xeon).", "Together these used 25 vCPU-minutes."]}}